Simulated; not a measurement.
{"formula": "SrLu2O4", "space_group": "Pnma", "property": "point defect", "of": {"defect": "interstitial Lu"}, "method": {"name": "DD-RSH-CAM supercell at one k-point, with the atoms held where r²SCAN left them after a search in PBEsol, and corrected for its size", "program": "VASP 6.6.1, with our DFT code for the band gap and the permittivities, and pydefect 0.10.1 for the correction"}, "notes": ["Charges from +3 to −1 were calculated, in a supercell of 84 atoms whose images lie 10.0 Å apart. There, at one mean-value k-point, away from Γ, VASP relaxed 15 defect structures with PBEsol, and then, with r²SCAN, the best at each charge that the defect held. A relaxation stops, often at its first step in the second functional, once it is predicted to gain under 4 meV more in the first or 8 meV in the second, and that gain is counted. One that runs out of steps may have up to 50 meV left. The size correction (after Kumagai and Oba) uses a static permittivity of 15.9 to 17.7 by axis.", "Each charge's spin was chosen at a k-point that splits degenerate levels, and in PBEsol unless another came close there, so a higher one may be the true one. Only its likeliest places were calculated, so a lower one may have been missed. Only the nearest neighbours are listed, so longer bonds may be left out.", "In our tests on nine oxides of Zn, Cd or main-group metals, DD-RSH-CAM's gap was always wider than the measured one, by 0.7 eV on average. So this gap may be too wide, and levels may lie nearer one edge or both than is given.", "The remaining notes are on the crystal's structure and ground state.", "The gap in r²SCAN is typically 20 to 30% too narrow, by our tests."], "caution": "Some of these results are doubtful; see the notes after them.", "structure": {"cell": {"a": 9.965, "b": 3.331, "c": 11.73}, "sites": [["Sr", "4c", 0.2462, 0.25, 0.1508], ["Lu", "4c", 0.0739, 0.25, 0.3883], ["Lu", "4c", 0.0786, 0.25, 0.8912], ["O", "4c", 0.0757, 0.25, 0.5762], ["O", "4c", 0.2902, 0.25, 0.8306], ["O", "4c", 0.3776, 0.25, 0.521], ["O", "4c", 0.4816, 0.25, 0.2832]], "relaxed_in": "r²SCAN", "starting_structure": "a calculated one from the Open Quantum Materials Database"}, "values": {"host_band_gap_eV": 6.78, "stable_charges": [3, 1, 0], "transition_levels": [{"charges": "+3/+1", "above_valence_band_eV": 5.53, "below_conduction_band_eV": 1.25}, {"charges": "+1/0", "above_valence_band_eV": 5.71, "below_conduction_band_eV": 1.07}]}, "ground_state": {"method": "r²SCAN", "program": "our DFT code", "energy_above_hull_meV_per_atom": 0, "magnetic_order": "none"}, "notes_on_the_results": {"notes": ["VASP then ran DD-RSH-CAM on five of the defect's structures and on the perfect cell, with the atoms held. Those are the states that were stable in r²SCAN or might become so, and the hybrid hasn't tested any other charge. The valence-band top is the perfect cell's highest level, moved by r²SCAN's step from its k-point to the true top, and the gap of 6.8 eV is DD-RSH-CAM's by our DFT code. DD-RSH-CAM's share of exact exchange falls from 100% at short range to 25% at long range, which is the inverse of the crystal's electronic permittivity, and is half way between at 0.3 Å.", "As the Fermi level rises through the gap, the defect's charge goes from +3 to +1, then 0. (+3/+1) lies 5.53 eV above the valence-band top and 1.25 eV below the conduction-band bottom. It takes more than one electron at once (negative U), and there the charge +2 lies 0.14 eV higher. (+1/0) lies 5.71 eV above the valence-band top and 1.07 eV below the conduction-band bottom. No negative state was found to be stable in the gap.", "Counting from the valence-band top, the study from r²SCAN's energies, in HSE06's gap of 5.3 eV, has (+3/+1) at 4.41 eV; (+1/0) at 4.54 eV. That puts (+3/+1) 0.90 eV and (+1/0) 0.76 eV below HSE06's conduction-band bottom.", "At a charge of +3, it has 5 O at 2.04 to 2.22 Å, and one Sr atom has moved 0.8 Å away from it. At a charge of +1, it has 4 O at 2.02 to 2.13 Å, and 2 Lu atoms have moved 0.9 Å away from it. At a charge of 0, with one unpaired electron and 56% of the atoms' spin on two Lu, it has 4 O at 2.05 to 2.12 Å, and 2 Lu atoms have moved 1.0 Å away from it.", "At a charge of +3, DD-RSH-CAM leaves a force of 0.9 eV/Å, net of any in the perfect cell, on an atom, so that state might gain up to some tenths of an eV by relaxing.", "The remaining notes are on the crystal's structure and ground state.", "Learned potentials relaxed some other structures of this formula and put them higher, and DFT didn't calculate them, so one may still be lower."], "on_the_method": {"known_error": "This sort of defect wasn't checked systematically, but donors' levels deeper than 0.1 eV were 0.4 eV from measured ones on average, and anion vacancies' 0.2 eV."}}, "run_times": {"this_property": ["Our DFT code, r²SCAN DFPT permittivity and Born charges with their ground state (28 atoms, 24 k-points, further k-points of its own for the field's response): 74 s on 16 vCPUs (AMD EPYC).", "Our DFT code, RPA@r²SCAN dielectric matrix at one q-point with its ground state (28 atoms, 3 k-points, 1,624 empty bands, 150 eV screening cutoff): 67 s on 16 vCPUs (AMD EPYC).", "Our DFT code, DD-RSH-CAM single point (28 atoms, 12 k-points): 2.3 min on 16 vCPUs (AMD EPYC).", "Our DFT code, r²SCAN single point (28 atoms, 24 k-points): 17 s on 4 vCPUs (AMD EPYC).", "Our DFT code, HSE06 single point (28 atoms, 12 k-points): 86 s on 16 vCPUs (AMD EPYC).", "Our DFT code, r²SCAN single point with band energies (28 atoms, 48 k-points, bands at 4 k-points): 30 s on 4 vCPUs (AMD EPYC).", "Our DFT code, r²SCAN DFPT Γ-point phonons, permittivity and Born charges with their ground state (28 atoms, 24 k-points, further k-points of its own for the field's response): 2.2 min on 16 vCPUs (AMD EPYC).", "pydefect, finite-size charge corrections, 20 runs: 2 to 3 s each on 4 vCPUs, summing to 43 s.", "Its runs, timed or not, include those on the perfect crystal, and the semilocal search for the defect's structures."]}}